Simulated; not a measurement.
{"formula": "Lu2CI2", "space_group": "P-3m1", "property": "one free layer's structure and bands, and the energy to peel it off the crystal", "method": {"name": "r²SCAN+rVV10, with HSE06 for the gap that is marked so", "program": "dft", "known_error": "In our tests its exfoliation energies lay within the wide scatter of measurements for three crystals and 35% under the one measurement for a fourth, the gaps of 11 monolayers were on average a fifth narrower than tunnelling spectra give on a substrate (which itself narrows them), and the ionisation energies of three dichalcogenides were within 0.15 eV of the usual values on a substrate, so that with the narrow gaps their affinities came out 0.4 to 0.6 eV too large, while wide-gap BN's ionisation energy was 1.5 eV too small. Those tests were all without HSE06."}, "notes": ["The layer's other figures leave out spin–orbit coupling.", "The shortest contact between the crystal's layers is I–I.", "The layer was relaxed with about 14 Å of vacuum between its images, keeping its symmetry, and wasn't tested for distortions or unstable vibrations. Its cell is converged to about 0.3% by its stress, with any steps made between relaxations in fixed cells.", "The space group and the ground state are the bulk crystal's, as are the sizes of the errors in the later notes, though their warnings about the method hold for the layer too.", "The remaining notes are on the crystal's structure and ground state.", "With spin–orbit coupling a gap in r²SCAN+rVV10 is usually too narrow, so it needn't be nearer the real one than the gap without."], "caution": "Some of these results are doubtful; see the notes after them.", "structure": {"free_layer": {"layer_group_in_its_standard_setting": "p-3m1", "cell": {"a": 3.76, "b": 3.76, "gamma": 120.0}, "columns": ["element", "x", "y", "height_Å"], "atoms": [["Lu", 0.3333, 0.6667, -1.252], ["Lu", 0.6667, 0.3333, 1.252], ["C", 0.0, 0.0, 0.0], ["I", 0.6667, 0.3333, -3.367], ["I", 0.3333, 0.6667, 3.367]], "relaxed_in": "r²SCAN+rVV10"}, "bulk_crystal": {"cell": {"a": 3.76, "c": 10.296}, "sites": [["Lu", "2d", "1/3", "2/3", 0.1216], ["C", "1a", 0, 0, 0], ["I", "2d", "1/3", "2/3", 0.673]], "relaxed_in": "r²SCAN+rVV10", "starting_structure": "a calculated one from the Open Quantum Materials Database"}}, "values": {"exfoliation_energy_meV_per_Å2": 17.6, "exfoliation_energy_meV_per_atom": 43, "layer_band_gap_eV": 0.7, "layer_gap_is_direct": false, "layer_least_direct_gap_eV": 1.33, "layer_valence_top_at": "Γ", "layer_conduction_bottom_at": "M", "layer_band_gap_hse06_eV": 1.13, "layer_band_gap_with_spin_orbit_eV": 0.43, "layer_ionisation_energy_eV": 5.09, "layer_electron_affinity_eV": 4.38, "layer_magnetic_order": "none", "layer_thickness_between_outermost_nuclei_Å": 6.73, "layer_strain_when_freed_percent": 0.0, "layer_spacing_in_the_crystal_Å": 10.3, "shortest_contact_between_layers_Å": 4.17}, "ground_state": {"method": "r²SCAN+rVV10", "program": "dft", "energy_above_hull_meV_per_atom": 0, "magnetic_order": "none"}, "notes_on_the_results": {"notes": ["Where the edges lie is less sure than the gap, since other valleys may come close.", "In HSE06, by the DFT code, at the same positions and without spin–orbit coupling, the layer's gap is 1.13 eV, indirect by 0.68 eV. The crystal's gap in HSE06 is 1.06 eV.", "In the DFT code's r²SCAN+rVV10, the layer's gap is 0.43 eV with spin–orbit coupling and 0.70 eV without.", "The remaining notes are on the crystal's structure and ground state.", "At its size, the gap in r²SCAN+rVV10 is typically 20 to 40% too narrow, by our tests, and can be under half the real one."]}, "run_times": {"this_property": ["r²SCAN+rVV10 single point, 6 runs (5 atoms): from 7 s (64 k-points, cell with vacuum) to 24 s (256 k-points) on 4 vCPUs (Intel Xeon), summing to 75 s.", "r²SCAN+rVV10 relaxation in a fixed cell, 2 runs (5 atoms, 64 k-points, cell with vacuum): 9 s (4 steps) and 17 s (2 steps) on 4 vCPUs (Intel Xeon).", "r²SCAN+rVV10 single point with band energies, 4 runs (5 atoms, 64 k-points, cell with vacuum): from 10 s to 16 s (both of those: bands at 60 k-points) on 4 vCPUs (Intel Xeon), summing to 50 s.", "HSE06 single point with band energies (5 atoms, 98 k-points, bands at 2 k-points, cell with vacuum): 49 s on 16 vCPUs (Intel Xeon).", "HSE06 single point (5 atoms, 144 k-points): 7 s on 16 vCPUs (AMD EPYC).", "r²SCAN+rVV10+SOC single point with band energies, 2 runs (5 atoms, 98 k-points, cell with vacuum): 4 s (bands at 9 k-points) and 7 s (with a search for the band edges over many further k-points) on 16 vCPUs.", "Together these used 28 vCPU-minutes."]}}